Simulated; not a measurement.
{"formula": "Ti3Ni3PdAs4", "space_group": "Pm", "property": "relaxed structure and formation energy", "method": {"name": "r²SCAN", "program": "dft", "known_error": "On compounds other than oxides and halides in our tests, it missed measured formation enthalpies by 0.06 eV per atom and volumes by 1.6% on average. Its competing phases and elements may have used any of our builds. Put on one zero, their energies agreed within 0.13 meV per atom in nine of ten, but about one magnetic run in fifty ended in another state."}, "notes": ["A learned potential took the relaxation's first steps, and DFT finished it. No distortion of lower symmetry was looked for, except any that an order of spins or orbitals brings, so the crystal may be unstable against one.", "The hull is built from a list of measured and predicted phases of these elements, in the same method. Most of those were relaxed by a learned potential and then loosely by DFT, which in a few left the potential's cell as it was.", "In our tests the cohesive energies of 22 transition metals missed by 0.4 eV per atom on average, and a compound carries its elements' errors in proportion.", "The states at the Fermi level are averaged over about 0.1 eV.", "A label such as Ti1 counts that element's sites, in the structure's order.", "Our list of phases has no other structure of this formula, so none was compared."], "values": {"formation_energy_eV_per_atom": -0.743, "energy_above_hull_meV_per_atom": 16, "cohesive_energy_eV_per_atom": 4.71, "band_gap_eV": 0.0, "states_at_fermi_level_per_eV_per_atom": 0.19, "unenhanced_sommerfeld_coefficient_mJ_per_K2_per_mol_of_atoms": 0.44, "density_g_per_cm3": 7.28, "volume_Å3_per_atom": 15.04, "magnetic_order": "none", "dimensions_of_bonding": 3, "is_polar": true, "nearest_neighbours_Å": {"Ni–As": 2.31, "Pd–As": 2.45, "Ti–As": 2.51}, "neighbours": {"Ti1": "5 As (1 at 2.51, 2 at 2.56 and 2 at 2.65 Å), 5 Ni (1 at 2.81, 2 at 2.82 and 2 at 2.84 Å), 1 Pd at 3.13 Å and 2 Ti at 3.22 and 3.25 Å [1 more As at 3.51 Å]", "Ti2": "5 As (1 at 2.60, 2 at 2.61 and 2 at 2.64 Å), 1 Pd at 2.81 Å, 5 Ni (2 at 2.87, 2 at 2.90 and 1 at 2.95 Å) and 4 Ti (1 at 3.22 and 3 at 3.25 Å)", "Ti3": "5 As (1 at 2.63, 2 at 2.65 and 2 at 2.75 Å), 4 Ni (1 at 2.80, 2 at 2.85 and 1 at 2.98 Å), 2 Pd at 2.81 Å and 2 Ti at 3.25 Å", "Ni1": "4 As (1 at 2.33, 2 at 2.35 and 1 at 2.40 Å), 2 Ni at 2.69 Å and 4 Ti (1 at 2.81, 2 at 2.85 and 1 at 2.95 Å)", "Ni2": "4 As (2 at 2.31, 1 at 2.35 and 1 at 2.40 Å), 2 Ni at 2.69 Å and 5 Ti (2 at 2.82, 2 at 2.90 and 1 at 2.98 Å) [NiAs₄ tetrahedron, angles 95 to 116°]", "Ni3": "4 As (1 at 2.37, 2 at 2.44 and 1 at 2.56 Å), 2 Pd at 2.65 Å and 5 Ti (1 at 2.80, 2 at 2.84 and 2 at 2.87 Å) [NiAs₄ tetrahedron, angles 93 to 117°]", "Pd": "4 As (1 at 2.45, 2 at 2.48 and 1 at 2.57 Å), 2 Ni at 2.65 Å and 4 Ti (3 at 2.81 and 1 at 3.13 Å) [PdAs₄ tetrahedron, angles 96 to 116°]", "As1": "3 Ni (2 at 2.31 and 1 at 2.40 Å), 1 Pd at 2.45 Å and 3 Ti (1 at 2.60 and 2 at 2.65 Å)", "As2": "3 Ni (1 at 2.33 and 2 at 2.44 Å), 3 Ti (1 at 2.51 and 2 at 2.75 Å) and 1 Pd at 2.57 Å", "As3": "2 Ni at 2.35 and 2.56 Å, 2 Pd at 2.48 Å and 4 Ti (2 at 2.56 and 2 at 2.64 Å)", "As4": "4 Ni (2 at 2.35, 1 at 2.37 and 1 at 2.40 Å) and 5 Ti (2 at 2.61, 1 at 2.63 and 2 at 2.65 Å)"}, "shortest_distances_of_other_pairs_Å": {"Pd–Pd": 3.7}, "lowest_mixture_of_other_formulas": [{"formula": "Ti3Ni4As4", "space_group": "Pm", "share_of_atoms": 0.5, "formation_energy_eV_per_atom": -0.76, "structure_is_from": "OQMD"}, {"formula": "Ti3Ni2Pd2As4", "space_group": "Pm", "share_of_atoms": 0.5, "formation_energy_eV_per_atom": -0.757, "structure_is_from": "OQMD"}], "energy_above_that_mixture_meV_per_atom": 16}, "structure": {"cell": {"a": 6.188, "b": 3.696, "c": 7.238, "beta": 91.12}, "sites": [["Ti", "1a", 0, 0, 0], ["Ti", "1a", 0.5, 0, 0.1313], ["Ti", "1b", 0.5711, 0.5, 0.4963], ["Ni", "1a", 0.8892, 0, 0.3742], ["Ni", "1b", 0.1728, 0.5, 0.2578], ["Ni", "1b", 0.6816, 0.5, 0.8739], ["Pd", "1a", 0.4074, 0, 0.75], ["As", "1a", 0.2722, 0, 0.43], ["As", "1a", 0.8149, 0, 0.6889], ["As", "1b", 0.2784, 0.5, 0.9477], ["As", "1b", 0.7909, 0.5, 0.1896]], "relaxed_in": "r²SCAN", "before_relaxation": {"source": "a calculated one from the Open Quantum Materials Database", "space_group": "Pm", "cell": {"a": 6.184, "b": 3.719, "c": 7.279, "beta": 91.08}, "sites": [["Ti", "1a", 0, 0, 0], ["Ti", "1a", 0.4995, 0, 0.1291], ["Ti", "1b", 0.5723, 0.5, 0.4938], ["Ni", "1a", 0.8897, 0, 0.373], ["Ni", "1b", 0.1777, 0.5, 0.2544], ["Ni", "1b", 0.6816, 0.5, 0.8732], ["Pd", "1a", 0.4068, 0, 0.7481], ["As", "1a", 0.274, 0, 0.4277], ["As", "1a", 0.8173, 0, 0.6878], ["As", "1b", 0.2762, 0.5, 0.9433], ["As", "1b", 0.7906, 0.5, 0.1885]]}}, "notes_on_the_results": {"notes": ["Through its 5 As, Ti1 shares edges with 4 Ti, 5 Ni and 1 Pd, and corners with 8 Ti (Ti–As–Ti 134 to 141°), 5 Ni and 3 Pd. Through its 5 As, Ti2 shares edges with 6 Ti, 5 Ni and 1 Pd, and corners with 4 Ti (Ti–As–Ti 139 to 141°), 5 Ni and 3 Pd. Through its 5 As, Ti3 shares edges with 4 Ti, 4 Ni and 2 Pd, and corners with 4 Ti (Ti–As–Ti 134 to 135°) and 8 Ni. Through its 4 As, Ni1 shares edges with 4 Ti and 2 Ni, and corners with 8 Ti, 6 Ni (Ni–As–Ni 103 to 128°) and 2 Pd. Through its 4 As, Ni2 shares edges with 5 Ti and 2 Ni, and corners with 5 Ti, 4 Ni (Ni–As–Ni 107 to 119°) and 4 Pd. Through its 4 As, Ni3 shares edges with 5 Ti and 2 Pd, and corners with 5 Ti and 8 Ni (Ni–As–Ni 99 to 128°). Through its 4 As, Pd shares edges with 4 Ti and 2 Ni, and corners with 6 Ti, 6 Ni and 2 Pd (Pd–As–Pd 96°).", "The formation energy is relative to ω-Ti (lower in r²SCAN than its usual form), ferromagnetic fcc Ni, fcc Pd (ferromagnetic in r²SCAN, unlike the real metal; the moments lower that metal by about 10 meV per Pd atom) and black As (not its usual form).", "No lower state came from starting with parallel spins.", "It has no gap, as the valence and conduction bands overlap, by at least 0.33 eV."]}, "run_times": {"relaxation_and_ground_state": ["The learned potential PET-OMat, first guess at the structure, which DFT may not use (11 atoms): 12 s on 4 vCPUs (AMD EPYC).", "r²SCAN single point, 2 runs (11 atoms): 32 s (192 k-points, light settings) and 35 s (60 k-points, spin-polarised) on 4 vCPUs (Intel Xeon).", "r²SCAN single point, 3 runs (11 atoms): from 7 s (192 k-points, spin-polarised, light settings) to 29 s (540 k-points) on 16 vCPUs, summing to 60 s.", "r²SCAN relaxation (11 atoms, 216 k-points, 6 steps): 25 s on 16 vCPUs (Intel Xeon).", "r²SCAN single point with band energies, 3 runs (11 atoms, 280 k-points): from 7 s (bands at 25 k-points) to 1.9 min (bands at 1,245 k-points) on 16 vCPUs, summing to 2.6 min.", "Together these used 70 vCPU-minutes."]}}